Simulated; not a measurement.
{"formula": "MgSe0.244S0.756", "space_group": "F-43m", "property": "random alloy", "of": {"alloy": "MgSe1-xSx", "x": 0.756}, "method": {"name": "r²SCAN+rVV10 on a special quasirandom cell of 90 atoms, at 0 K and without the entropy of mixing; the gap is HSE06's without spin–orbit coupling, self-consistent on one k-point, plus what a dense mesh adds in the end members, and with degenerate band edges averaged", "program": "The DFT code, and icet 4.0 for the arrangement", "known_error": "In our tests on 14 alloys of tetrahedral semiconductors, the gap (with spin–orbit coupling, where that was calculated) was on average 0.2 eV narrower than the measured one (mostly at low temperature); outside the nitrides the bowing was on average 0.1 eV off, and usually too small; and six alloys' interaction parameters lay on average 0.03 eV from those fitted to phase diagrams, usually above."}, "notes": ["The distances are means over each shared site's 4 nearest atoms.", "The formation energy is relative to hcp Mg, orthorhombic S₈ and trigonal Se."], "values": {"band_gap_eV": 4.17, "band_gap_with_spin_orbit_eV": 4.1, "gap_type": "direct", "valence_top_at": "Γ", "conduction_bottom_at": "Γ", "gaps_to_the_conduction_edge_at_other_points_eV": {"X": 4.55}, "bowing_at_this_x_eV": 0.98, "bowing_with_spin_orbit_eV": 1.09, "end_members_gaps_in_this_structure_eV": {"MgSe": 3.67, "MgS": 4.57}, "mixing_energy_meV_per_atom": 4.2, "interaction_parameter_eV_per_shared_site": 0.045, "formation_energy_eV_per_atom": -1.59, "density_g_per_cm3": 2.41, "volume_Å3_per_atom": 23.32, "volume_above_vegards_law_percent": -0.1, "mean_nearest_neighbour_distances_Å": {"Mg–Se": 2.55, "Mg–S": 2.45}}, "structure": {"cell": {"a": 5.714}, "sites": [["Mg", "4a", 0, 0, 0], [{"Se": 0.244, "S": 0.756}, "4c", 0.25, 0.25, 0.25]], "relaxed_in": "r²SCAN+rVV10", "starting_structure": "one between the relaxed MgSe and MgS, both begun in the structure of MgSe, which is a calculated one from the Open Quantum Materials Database"}, "ground_state": {"method": "r²SCAN+rVV10", "program": "dft", "energy_above_hull_meV_per_atom": 54}, "notes_on_the_results": {"notes": ["The gap with spin–orbit coupling is HSE06's, less the 0.07 eV that the coupling takes from r²SCAN+rVV10's gap in this cell.", "Among measured and predicted phases the hull is of MgS (Fm-3m) and MgSe (Fm-3m), and lies 50 meV per atom below the end members in this structure, from which the mixing energy is taken.", "The structure is the supercell's average, in MgSe's symmetry, and the atoms lie up to 0.15 Å from its sites. A learned potential took the relaxation's first steps, and DFT finished it."]}, "run_times": {"this_property": ["r²SCAN+rVV10 single point, 2 runs (2 atoms): 4 s (6×6×6 k-mesh, spin-polarised) and 6 s (9×9×9 k-mesh) on 4 vCPUs (Intel Xeon).", "r²SCAN+rVV10 relaxation (2 atoms, 6×6×6 k-mesh, 4 steps): 7 s on 4 vCPUs (Intel Xeon).", "r²SCAN+rVV10 single point with band energies, 2 runs (2 atoms, 6×6×6 k-mesh): 3 s (bands at 2 k-points) and 4 s (bands at 45 k-points) on 4 vCPUs (AMD EPYC).", "The learned potential PET-MAD, first guess at the structure, which DFT may not use (2 atoms): 14 s on 4 vCPUs (AMD EPYC).", "r²SCAN+rVV10 single point, 4 runs (2 atoms): from 4 s (6×6×6 k-mesh, spin-polarised) to 10 s (360 k-points) on 4 vCPUs (AMD EPYC), summing to 28 s.", "r²SCAN+rVV10 relaxation (2 atoms, 6×6×6 k-mesh, 4 steps): 6 s on 4 vCPUs (AMD EPYC).", "r²SCAN+rVV10 relaxation (90 atoms, 2×2×2 k-mesh, 3 steps): 87 s on 16 vCPUs (Intel Xeon).", "r²SCAN+rVV10 single point with band energies, 4 runs (2 atoms): from 4 s (6×6×6 k-mesh, bands at 9 k-points) to 6 s (45 k-points, bands at 3 k-points) on 4 vCPUs (AMD EPYC), summing to 20 s.", "r²SCAN+rVV10 single point with band energies (90 atoms, 1 k-point, bands at 4 k-points): 23 s on 16 vCPUs (AMD EPYC).", "The learned potential PET-MAD, relaxations of the shaken end members, with the choice of their supercell (90 atoms): 65 s on 4 vCPUs (AMD EPYC).", "HSE06 single point with band energies, 4 runs (2 atoms, bands at 3 k-points): from 5 s (5×5×5 k-mesh) to 9 s (45 k-points) on 16 vCPUs, summing to 27 s.", "icet and the learned potential PET-MAD, search for a special quasirandom structure, and its relaxation to start DFT from (90 atoms): 59 s on 4 vCPUs (AMD EPYC).", "r²SCAN+rVV10+SOC single point with band energies, 2 runs (2 atoms, 45 k-points, bands at 3 k-points): 6 to 9 s each on 4 vCPUs (AMD EPYC).", "r²SCAN+rVV10+SOC single point with band energies (90 atoms, 1 k-point, bands at 1 k-point): 73 s on 16 vCPUs (AMD EPYC).", "HSE06 single point with unfolded bands (90 atoms, 1 k-point, bands at 2 k-points): 12 min on 16 vCPUs (AMD EPYC).", "Together these used 4.5 vCPU-hours.", "Its runs, timed or not, include those on its pure end members."]}}